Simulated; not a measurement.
{"formula": "InGa3", "space_group": "P6_3/mmc", "property": "electric field gradients and quadrupole couplings", "method": {"name": "r²SCAN", "program": "dft", "known_error": "In our tests on 74 crystals, 83 quadrupole couplings of various elements lay typically 10% from the measured ones, and within 25% four times in five, though small ones can be far off."}, "notes": ["The gradients are for atoms at rest. Vzz is the tensor's principal value of largest size. A coupling is the size of eQVzz/h, for the isotope's tabulated quadrupole moment Q (Stone, IAEA, INDC(NDS)-0833, 2021).", "Spin–orbit coupling is left out, which can move the gradients at and beside In. In our tests it moved some heavy elements' by next to nothing, and Bi's in Bi₂Se₃ by over half."], "caution": "Some of these results are doubtful; see the notes after them.", "values": {"sites": {"In": {"Vzz_1e21_V_per_m2": -1.13, "asymmetry": 0.0, "isotope": "115In", "quadrupole_coupling_size_MHz": 21.2, "highest_NQR_line_MHz": 3.53}, "Ga": {"Vzz_1e21_V_per_m2": -1.02, "asymmetry": 0.45, "Vzz_axis": "along c", "isotope": "69Ga", "quadrupole_coupling_size_MHz": 4.2, "highest_NQR_line_MHz": 2.17}}}, "structure": {"cell": {"a": 6.222, "c": 4.841}, "sites": [["In", "2c", "1/3", "2/3", 0.25], ["Ga", "6h", 0.8432, 0.6864, 0.25]], "relaxed_in": "r²SCAN", "starting_structure": "a calculated one from the Alexandria database"}, "ground_state": {"method": "r²SCAN", "program": "dft", "energy_above_hull_meV_per_atom": 150, "magnetic_order": "none"}, "notes_on_the_results": {"notes": ["At Ga, a coarser mesh of k-points changes the gradient by 8%.", "By Löwdin's projections, Ga's p orbital along the axis of Vzz holds 0.59 electrons, and the two across it 0.57 each on average. These counts move charge from anions to cations, so they compare only between sites with like neighbours, and to about 0.03 electron. In our tests an imbalance of under 0.2 electron followed the gradient poorly.", "At In, a coarser mesh of k-points may change the gradient by up to a quarter, or by 0.04 × 10²¹ V/m² where it is small.", "The remaining notes are on the crystal's structure and ground state.", "Started from a learned potential's guess instead, DFT relaxes the crystal into another form, with space group P6_3/mmc and 21.03 Å³ per atom, which is 3 meV per atom lower.", "Another structure of this formula, one from Alexandria in space group Cmcm, lies 74 meV per atom below the crystal."]}, "run_times": {"this_property": ["r²SCAN single point with electric field gradients (8 atoms, 2,873 k-points): 5 s on 16 vCPUs (AMD EPYC).", "r²SCAN single point with electric field gradients (8 atoms, 1,300 k-points): 11 s on 4 vCPUs (AMD EPYC).", "r²SCAN single point (8 atoms, 704 k-points): 9 s on 4 vCPUs (AMD EPYC).", "Together these used 2.7 vCPU-minutes."]}}